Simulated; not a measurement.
{"formula": "YbPt2Si", "space_group": "Pnma", "property": "relaxed structure and formation energy", "method": {"name": "r²SCAN", "program": "dft", "known_error": "On alloys and other crystals with few anions or none in our tests, it missed measured formation enthalpies by 0.05 eV per atom and volumes by 1.5% on average. Its competing phases and elements may have used any of our builds. Put on one zero, their energies agreed within 0.13 meV per atom in nine of ten, but about one magnetic run in fifty ended in another state."}, "notes": ["A learned potential took the relaxation's first steps, and DFT finished it. No distortion of lower symmetry was looked for, except any that an order of spins or orbitals brings, so the crystal may be unstable against one.", "The values with spin–orbit coupling rest on a further run, with no atom moved and the spins started along c. All the others leave it out.", "The hull is built from a list of measured and predicted phases of these elements, in the same method. Most of those were relaxed by a learned potential and then loosely by DFT, which in a few left the potential's cell as it was.", "In our tests the cohesive energies of 22 transition metals missed by 0.4 eV per atom on average, and a compound carries its elements' errors in proportion.", "The states at the Fermi level are averaged over about 0.1 eV.", "The formation energy is relative to fcc Yb, fcc Pt and diamond Si.", "A real form can lie above another if it is made at high pressure or temperature. DFT can also misrank two forms, as r²SCAN puts rutile above anatase, and hcp Co above bcc.", "r²SCAN binds trivalent Yb too weakly, by about 0.6 eV for each Yb atom beyond its usual error, and divalent YbCl₂ by 0.4, in our tests against measurement. It also puts Yb's filled 4f levels too high, which narrows the gap of a compound of divalent Yb or closes it.", "r²SCAN can give a metal moments that are too large, or that the real one lacks, and can choose the wrong order."], "caution": "Some of these results are doubtful; see the notes after them.", "structure": {"cell": {"a": 7.305, "b": 6.914, "c": 5.462}, "sites": [["Yb", "4c", 0.0231, 0.25, 0.1295], ["Pt", "8d", 0.1758, 0.052, 0.5979], ["Si", "4c", 0.3768, 0.25, 0.8701]], "relaxed_in": "r²SCAN", "before_relaxation": {"source": "a measured one from the Crystallography Open Database", "space_group": "Pnma", "cell": {"a": 7.184, "b": 6.915, "c": 5.41}, "sites": [["Yb", "4c", 0.0257, 0.25, 0.1338], ["Pt", "8d", 0.1821, 0.0509, 0.5915], ["Si", "4c", 0.3801, 0.25, 0.8655]]}}, "values": {"formation_energy_eV_per_atom": -1.141, "energy_above_hull_meV_per_atom": 22, "cohesive_energy_eV_per_atom": 5.65, "band_gap_eV": 0.0, "states_at_fermi_level_per_eV_per_atom": 1.33, "unenhanced_sommerfeld_coefficient_mJ_per_K2_per_mol_of_atoms": 3.15, "density_g_per_cm3": 14.24, "volume_Å3_per_atom": 17.24, "magnetic_order": "antiferromagnetic", "kind_of_order_is_decided_in_this_method": false, "net_moment_μB_per_formula_unit": 0.0, "formation_energy_with_spin_orbit_eV_per_atom": -1.135, "band_gap_with_spin_orbit_eV": 0.0, "states_at_fermi_level_with_spin_orbit_per_eV_per_atom": 1.53, "dimensions_of_bonding": 3, "is_polar": false, "nearest_neighbours_Å": {"Pt–Si": 2.46, "Yb–Si": 2.93}, "neighbours": {"Yb": "3 Si (2 at 2.93 and 1 at 2.95 Å) and 10 Pt at 2.95 to 3.40 Å", "Pt": "3 Si (1 at 2.46, 1 at 2.50 and 1 at 2.58 Å), 4 Pt (1 at 2.74, 1 at 2.87 and 2 at 3.02 Å) and 5 Yb at 2.95 to 3.40 Å", "Si": "6 Pt (2 at 2.46, 2 at 2.50 and 2 at 2.58 Å) and 3 Yb (2 at 2.93 and 1 at 2.95 Å)"}, "shortest_distances_of_other_pairs_Å": {"Yb–Yb": 3.75, "Si–Si": 3.88}, "lowest_mixture_of_other_formulas": [{"formula": "Yb3Pt7Si2", "space_group": "Cmmm", "share_of_atoms": 0.6, "formation_energy_eV_per_atom": -1.155, "structure_is_by_analogy": true}, {"formula": "YbPt2Si2", "space_group": "P4/nmm", "share_of_atoms": 0.25, "formation_energy_eV_per_atom": -1.083, "structure_is_by_analogy": true}, {"formula": "YbPtSi", "space_group": "Pnma", "share_of_atoms": 0.15, "formation_energy_eV_per_atom": -1.156, "structure_is_from": "the Materials Project"}], "energy_above_that_mixture_meV_per_atom": -4}, "measured": ["Measured at 298 K: a = 7.184 Å, b = 6.915 Å and c = 5.410 Å (Gribanov et al., Journal of Solid State Chemistry, 2010; COD 1563574). The relaxed volume is 2.6% larger. In the measured cell, the relaxed fractional coordinates put every atom within 0.06 Å of its measured place.", "Measured: volume 16.80 Å³/atom (298 K, diffraction)."], "notes_on_the_results": {"notes": ["The crystal lies 22 meV per atom above another structure of this formula, one built by analogy with a form of CePt₂Si, in space group Cmcm. That structure has a formation energy of −1.163 eV per atom and 18.4 Å³ per atom, and is listed with 8 atoms in its primitive cell. On its own mesh of k-points, that structure's gap is zero in r²SCAN.", "The relaxed crystal is itself among the listed phases, one from the Materials Project, and the Materials Project or the COD lists a sample in its space group.", "The magnetic order is undecided, since the lowest states are too close to rank with confidence.", "Spin–orbit coupling's change in the states at the Fermi level is so large that it may come from a sharp peak in the density of states, and is then unreliable."]}, "run_times": {"relaxation_and_ground_state": ["r²SCAN single point, 2 runs (16 atoms): 21 s (120 k-points, light settings) and 28 s (36 k-points, spin-polarised) on 4 vCPUs.", "r²SCAN single point, 16 runs (spin-polarised): from 10 s (16 atoms, 120 k-points, light settings) to 2.5 min (16 atoms, 336 k-points) on 16 vCPUs, summing to 13 min.", "r²SCAN relaxation (16 atoms, 144 k-points, spin-polarised, 7 steps): 6.7 min on 16 vCPUs (AMD EPYC).", "r²SCAN single point (32 atoms, 64 k-points, spin-polarised, light settings): 3.5 min on 16 vCPUs (AMD EPYC).", "r²SCAN single point with band energies (16 atoms, 336 k-points, bands at 170 k-points, spin-polarised): 1.9 min on 16 vCPUs (AMD EPYC).", "r²SCAN single point with density of states (16 atoms, 72 k-points, 576-point k-mesh for the density of states, spin-polarised): 55 s on 16 vCPUs (AMD EPYC).", "r²SCAN+SOC single point with density of states (16 atoms, 72 k-points, 576-point k-mesh for the density of states): 2.3 min on 16 vCPUs (AMD EPYC).", "Together these used 7.6 vCPU-hours."]}}